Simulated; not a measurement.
{"series": "The residual resistivity of CuAl2 (θ phase) with Rh on sites of Cu", "what_changes": "their number", "about": "These values are gathered from the members' own records, and the series may have further members that aren't given here. A pair of members is compared in the methods that have both. The methods disagree on it if two put it in opposite orders, each by more than any stated margin, and it's otherwise too close to tell if one is within that margin. Signs are counted likewise. A percentage is null where the mean size is within the margin. Agreement between methods doesn't show that they're right.", "quantities": [{"quantity": "the residual resistivity, in µΩ·cm", "methods_and_checks": ["The Kubo–Greenwood formula on plane-wave DFT in VASP, with our own extrapolation from an added scattering rate η to none, in three random supercells of about 200 sites, with their atoms at rest after relaxations by a learned potential and then PBEsol. The cells' scatter leaves a value unsure by several per cent or more, in all the methods alike, so close members' order is unsure. We didn't calculate whether a crystal would hold so much disorder. We compared about 680 of our results with about 3 defects for each 100 sites, in PBEsol, with the dilute limit by another method and program, which they needn't match exactly. In hosts with ample carriers, about 530 defects with no spin gave a median of 0.99 times that limit, with four fifths between 0.78 and 1.22 times, and all between 0.3 and 2.5. Another 70 weak scatterers, whose limit is under 5 µΩ·cm, gave 0.8 to 2.3 times, and 34 that were run with spin 0.2 to 1.9. In semimetals and other hosts with few carriers, 46 gave 0.1 to 3.3 times. That leaves out the cases that we call unresolved and ten whose guests lay in another place, and no larger amount was compared. The functionals share these errors, so their spread is no bound on them. This method narrowly passed its lab check on crystals. r²SCAN (or PBEsol, for three with moments) was off by a factor of 1.32 on average, where our limit for passing is 1.35, against the measured residual resistivities of 21 crystals with 2 to 26% of vacancies or solutes. It gave 0.6 to 1.3 times the measured value, but 3.5 times for one nitride whose perfect crystal is unstable. It put in the right order all ten pairs that differ only in amount, and whose measured values differ by over 20%. None had interstitials or exchanged atoms, and none was of NiAl, TiN, Ru, Mo, Rh or Ir."], "members": [{"member": "2.9 for each 100 of all its sites, which is 9% of its Cu sites", "r²SCAN": 9.1, "PBEsol": 8.5, "LDA": 8.3}, {"member": "11.9 for each 100 of all its sites, which is 36% of its Cu sites", "r²SCAN": 23.6, "PBEsol": 22.4, "LDA": 22.0}], "agreement": {"margin": 2.0, "all methods": {"on_each_member's_sign": {"agree": 2, "disagree": 0}, "on_each_pair's_order": {"agree": 1, "disagree": 0}}, "PBEsol against r²SCAN": {"on_each_member's_sign": {"agree": 2, "disagree": 0}, "on_each_pair's_order": {"agree": 1, "disagree": 0}, "mean_difference": -0.9, "mean_absolute_difference_as_percent_of_the_mean_size": 5.5, "mean_absolute_difference_in_changes_between_members_as_percent_of_their_mean_size": 4.1}, "LDA against r²SCAN": {"on_each_member's_sign": {"agree": 2, "disagree": 0}, "on_each_pair's_order": {"agree": 1, "disagree": 0}, "mean_difference": -1.2, "mean_absolute_difference_as_percent_of_the_mean_size": 7.3, "mean_absolute_difference_in_changes_between_members_as_percent_of_their_mean_size": 5.5}}}]}